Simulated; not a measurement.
{"material": "amorphous SiO₂/largely crystalline HfO₂ with an oxide layer of 75% Ce and 25% Ga", "family": "dipole layers between amorphous silica and largely crystalline hafnia", "design": {"dopant": "Ce", "codopant": "Ga", "share": 25}, "added_cations_1e14_per_cm2": {"Ce": 5.44, "Ga": 1.81}, "method": "Learned potentials made this structure. NEP89 quenched the two films, and PET-MAD relaxed them, and then, with every mass set to 25 u, melted the middle of the stack at 5000 K, held it at 3200 K for 4.5 ps, cooled it to 1400 K in 9 ps and then to 100 K, and relaxed it. r²SCAN at 500 eV (PAW, Γ point, dipole correction) then relaxed it for up to 12 steps, towards 0.12 eV/Å. Atoms tagged 0 stayed where the potentials put them, and those tagged 2 moved as one body. The undoped stacks' and crystalline oxides' values were calculated beforehand in the DFT code, with the same PAW files. A threshold shift is the vacuum step of a blank, which is the same stack with a layer of HfO₂, less this stack's.", "check_against_measurements": "This method missed its check: for six elements, differences between mean shifts were 0.32 V off, where 0.25 was allowed and predicting no change gives 0.44. That supports a large change's direction, and not its size. The other quantities are unchecked. No measured shift was compared for Ce. No measured shift was compared for Ga.", "limits": "There is no silicon channel, gate metal or fixed charge, and the layer was put at the interface by hand. The potentials have no explicit long-range electrostatics. PET-MAD's energies favour large dipoles more than r²SCAN's do, so it probably exaggerates differences between layers. The slab's free faces can set its gap. The melt's height is fixed by an assumed volume for each oxide, which the added thickness mostly repeats.", "note": "This is one small glass. Its step scatters from glass to glass by 0.6 to 1.2 V, depending on the layer, so only the mean of many is a prediction. A state's shares are as the DFT code divides it among the atoms, and another division would give other shares.", "zero_of_the_shifts": "The blank only adds HfO₂ to HfO₂, which should shift nothing, yet its vacuum step lies 0.26 ± 0.05 V from that of the stack with no layer, for an unknown cause. So the zero of these shifts is unsure by about that much, and those from the blank were mostly more negative than the measured ones.", "threshold_shift_of_all_cells_V": {"mean": -0.463, "standard_error": 0.065, "cells": 123, "mean_from_the_stack_with_no_layer": -0.201}, "r2SCAN": {"vacuum_step_hafnia_less_silica_eV": -1.051, "slab_gap_eV": 1.244, "highest_filled_state_shares": {"Si": 0.0, "O": 0.96, "Hf": 0.04, "Ce": 0.0, "Ga": 0.0}, "lowest_empty_state_shares": {"Si": 0.0, "O": 0.04, "Hf": 0.0, "Ce": 0.95, "Ga": 0.0}, "threshold_shift_V": -0.565, "largest_force_left_eV_per_angstrom": 0.271, "dopants": {"Ce": {"effective_coordination_number": 5.52, "oxygen_bond_angstrom": 2.268, "share_of_its_oxygens_on_Si": 0.25, "share_of_its_oxygens_on_Hf": 0.71}, "Ga": {"effective_coordination_number": 3.98, "oxygen_bond_angstrom": 1.848, "share_of_its_oxygens_on_Si": 0.14, "share_of_its_oxygens_on_Hf": 0.71}}, "Si_O_Si_bridges": 42, "oxygens_on_one_Si": 12, "O_O_bonds": 0}, "structure_from_the_learned_potentials": {"cell_angstrom": [10.5, 10.5, 29.0], "elements": "Si O Si O O O O O O Si O O O O Si Si O Si O Si O O O O Si O Si Si O O Si O O Si Si Si O O O Si O Si O O O Si Si Si Si O O O O O O O O O O O Si Si O O Si O O Si O O O O Hf O O O O O O O O O O O Hf Hf Hf O Hf O O O O O Hf Hf O O Hf O Hf O O O Hf O O O O Hf Hf O O Hf O O O O Hf Hf O O Hf Hf O O Hf O O Hf O O O Hf Hf O O O Hf O Hf O Hf O Ce O O Ce Ce O Ce Ce O O Ga Ce Ga O O O O O O O O O O", "tags": "11101010110010101110000110000110000010011010110111100110111000100001110011112122211211121222111221212222121122212221211121121112211112211221222211111111111111111111111", "positions_angstrom": [[6.34, 9.754, 10.705], [0.104, 0.982, 10.38], [2.883, 8.633, 11.549], [9.895, 1.526, 6.15], [4.449, 6.59, 16.471], [2.95, 8.216, 5.428], [3.676, 7.368, 12.202], [3.954, 6.67, 8.852], [2.401, 10.354, 14.543], [1.686, 1.328, 14.235], [7.539, 0.433, 5.381], [5.524, 9.154, 5.353], [7.893, 5.154, 15.673], [8.316, 4.594, 7.793], [10.32, 8.235, 11.283], [4.426, 3.384, 8.676], [1.723, 2.997, 10.351], [7.264, 4.281, 9.046], [5.992, 2.259, 12.458], [0.412, 2.685, 6.693], [1.203, 8.597, 7.339], [1.874, 0.763, 8.317], [1.94, 2.366, 6.276], [7.685, 5.395, 10.206], [8.88, 5.396, 11.342], [10.326, 4.081, 6.128], [7.068, 9.426, 5.823], [8.041, 10.284, 8.422], [0.317, 2.795, 8.322], [5.551, 8.552, 9.962], [10.082, 0.717, 11.922], [9.375, 7.399, 7.373], [2.1, 6.208, 6.922], [9.219, 7.242, 5.756], [4.06, 9.236, 6.082], [2.875, 1.327, 7.127], [0.829, 1.083, 12.901], [3.12, 4.274, 8.347], [8.546, 5.795, 5.43], [1.725, 9.022, 15.297], [9.729, 9.609, 11.906], [1.636, 7.568, 6.149], [1.673, 5.02, 12.152], [5.764, 4.244, 8.322], [8.564, 4.781, 12.825], [5.912, 2.249, 10.833], [8.265, 1.59, 6.258], [4.227, 8.243, 9.083], [1.185, 4.52, 10.682], [4.588, 3.01, 10.25], [7.771, 9.938, 9.956], [0.289, 7.352, 5.223], [3.415, 0.221, 6.083], [10.065, 4.506, 10.687], [2.969, 8.786, 9.94], [9.588, 9.929, 8.087], [2.123, 5.286, 17.735], [7.182, 2.922, 10.016], [1.337, 8.165, 11.87], [7.849, 1.303, 7.837], [10.303, 8.498, 8.136], [2.657, 5.803, 8.396], [1.569, 5.704, 9.601], [7.112, 9.356, 7.455], [8.732, 4.411, 6.249], [4.313, 8.902, 7.633], [8.168, 8.371, 5.221], [1.054, 1.826, 9.384], [3.471, 10.002, 12.16], [10.435, 8.135, 9.686], [4.19, 2.051, 7.773], [7.878, 3.098, 5.757], [6.927, 8.432, 13.977], [5.35, 2.311, 18.52], [9.717, 7.35, 16.904], [7.668, 0.107, 20.189], [0.754, 4.237, 23.778], [9.579, 5.239, 18.136], [4.255, 4.237, 23.778], [0.755, 9.486, 23.778], [9.507, 1.828, 21.768], [4.274, 9.862, 20.245], [0.436, 8.438, 19.166], [7.755, 9.485, 23.777], [9.593, 3.951, 19.658], [3.976, 6.084, 18.393], [6.144, 9.14, 19.88], [4.256, 9.486, 23.778], [2.363, 9.551, 19.563], [6.006, 9.803, 21.958], [6.004, 1.83, 21.769], [9.506, 9.803, 21.957], [0.727, 0.184, 20.168], [9.428, 6.927, 11.72], [2.586, 6.257, 13.375], [2.504, 8.335, 23.349], [4.252, 7.046, 23.716], [2.724, 7.545, 18.953], [9.506, 3.086, 23.351], [5.769, 3.581, 15.034], [4.256, 5.671, 22.248], [7.757, 4.236, 23.779], [7.758, 7.044, 23.718], [4.257, 1.796, 23.725], [9.468, 9.733, 19.649], [2.505, 4.555, 21.96], [5.46, 7.59, 18.744], [2.884, 0.341, 18.199], [9.506, 4.55, 21.956], [6.006, 3.086, 23.352], [9.506, 8.335, 23.349], [6.093, 10.095, 18.109], [0.755, 7.044, 23.722], [4.257, 0.424, 22.252], [2.5, 7.081, 21.764], [4.429, 5.043, 20.06], [0.756, 1.795, 23.724], [6.316, 6.575, 13.758], [9.029, 9.129, 16.145], [1.233, 3.548, 16.839], [2.507, 1.833, 21.77], [3.797, 5.119, 14.397], [5.885, 5.637, 15.39], [2.505, 3.088, 23.353], [0.311, 2.941, 18.461], [0.635, 4.832, 15.396], [0.734, 6.579, 18.497], [6.007, 4.553, 21.96], [6.006, 7.079, 21.766], [6.08, 3.862, 19.653], [4.967, 8.937, 14.504], [0.547, 5.474, 20.132], [5.975, 5.0, 17.955], [7.757, 0.421, 22.251], [0.755, 5.673, 22.248], [7.904, 2.856, 19.066], [9.016, 10.371, 17.79], [7.755, 1.794, 23.72], [0.757, 0.423, 22.252], [8.884, 8.015, 14.335], [7.758, 5.67, 22.249], [9.509, 7.078, 21.766], [6.005, 8.336, 23.348], [2.506, 9.807, 21.961], [7.761, 2.868, 13.882], [8.841, 1.572, 12.477], [1.556, 7.592, 14.488], [7.284, 1.38, 17.495], [7.688, 6.488, 18.103], [6.883, 7.602, 16.246], [4.674, 0.384, 13.67], [4.862, 8.862, 16.709], [7.717, 5.179, 20.096], [6.513, 9.496, 12.289], [4.012, 1.544, 17.478], [9.581, 6.024, 14.787], [3.949, 3.372, 14.956], [3.099, 2.149, 13.853], [0.293, 9.676, 15.599], [7.414, 10.002, 15.285], [2.701, 8.724, 16.515], [5.635, 0.686, 10.445], [0.976, 2.075, 15.444], [8.208, 2.197, 15.74], [4.851, 0.794, 15.956], [8.047, 8.168, 19.423], [3.23, 3.055, 16.656]]}, "structure_after_r2SCAN": {"cell_angstrom": [10.5, 10.5, 29.0], "elements": "Si O Si O O O O O O Si O O O O Si Si O Si O Si O O O O Si O Si Si O O Si O O Si Si Si O O O Si O Si O O O Si Si Si Si O O O O O O O O O O O Si Si O O Si O O Si O O O O Hf O O O O O O O O O O O Hf Hf Hf O Hf O O O O O Hf Hf O O Hf O Hf O O O Hf O O O O Hf Hf O O Hf O O O O Hf Hf O O Hf Hf O O Hf O O Hf O O O Hf Hf O O O Hf O Hf O Hf O Ce O O Ce Ce O Ce Ce O O Ga Ce Ga O O O O O O O O O O", "tags": "11101010110010101110000110000110000010011010110111100110111000100001110011112122211211121222111221212222121122212221211121121112211112211221222211111111111111111111111", "positions_angstrom": [[6.298, 9.735, 10.641], [0.063, 0.948, 10.345], [2.853, 8.648, 11.512], [9.895, 1.526, 6.15], [4.179, 6.545, 16.147], [2.95, 8.216, 5.428], [3.615, 7.329, 12.093], [3.954, 6.67, 8.852], [2.317, 9.992, 14.569], [1.644, 0.982, 14.192], [7.539, 0.433, 5.381], [5.524, 9.154, 5.353], [7.704, 4.983, 15.346], [8.316, 4.594, 7.793], [10.296, 8.211, 11.25], [4.426, 3.384, 8.676], [1.732, 2.947, 10.331], [7.259, 4.27, 9.025], [6.021, 2.167, 12.401], [0.412, 2.685, 6.693], [1.203, 8.597, 7.339], [1.874, 0.763, 8.317], [1.94, 2.366, 6.276], [7.675, 5.403, 10.16], [8.892, 5.348, 11.248], [10.326, 4.081, 6.128], [7.068, 9.426, 5.823], [8.041, 10.284, 8.422], [0.317, 2.795, 8.322], [5.562, 8.509, 9.902], [10.037, 0.625, 11.873], [9.375, 7.399, 7.373], [2.1, 6.208, 6.922], [9.219, 7.242, 5.756], [4.06, 9.236, 6.082], [2.875, 1.327, 7.127], [0.83, 0.832, 12.826], [3.12, 4.274, 8.347], [8.546, 5.795, 5.43], [1.342, 8.728, 15.07], [9.593, 9.544, 11.828], [1.636, 7.568, 6.149], [1.664, 4.961, 12.078], [5.764, 4.244, 8.322], [8.517, 4.723, 12.704], [5.91, 2.213, 10.781], [8.265, 1.59, 6.258], [4.213, 8.239, 9.068], [1.168, 4.463, 10.609], [4.592, 3.014, 10.25], [7.753, 9.941, 9.952], [0.289, 7.352, 5.223], [3.415, 0.221, 6.083], [10.052, 4.425, 10.612], [2.963, 8.815, 9.906], [9.588, 9.929, 8.087], [1.939, 5.15, 17.375], [7.184, 2.909, 9.996], [1.298, 8.299, 11.841], [7.849, 1.303, 7.837], [10.303, 8.498, 8.136], [2.657, 5.803, 8.396], [1.546, 5.683, 9.574], [7.112, 9.356, 7.455], [8.732, 4.411, 6.249], [4.313, 8.902, 7.633], [8.168, 8.371, 5.221], [1.033, 1.793, 9.371], [3.479, 9.986, 12.151], [10.434, 8.089, 9.663], [4.19, 2.051, 7.773], [7.878, 3.098, 5.757], [6.575, 8.124, 13.81], [5.173, 2.138, 18.402], [9.528, 7.337, 16.572], [7.509, 0.045, 19.752], [0.594, 4.252, 23.374], [9.429, 5.174, 17.73], [4.095, 4.252, 23.374], [0.595, 9.501, 23.374], [9.347, 1.842, 21.365], [4.118, 9.728, 19.902], [0.308, 8.251, 18.997], [7.595, 9.5, 23.374], [9.441, 3.975, 19.333], [3.783, 5.887, 18.062], [5.983, 8.982, 19.542], [4.096, 9.5, 23.374], [2.189, 9.33, 19.337], [5.846, 9.818, 21.554], [5.844, 1.845, 21.365], [9.346, 9.817, 21.554], [0.582, 0.086, 19.761], [9.504, 6.833, 11.671], [2.642, 6.118, 13.268], [2.344, 8.35, 22.945], [4.092, 7.06, 23.312], [2.683, 7.431, 18.638], [9.346, 3.101, 22.947], [5.657, 3.322, 14.91], [4.096, 5.685, 21.844], [7.598, 4.251, 23.375], [7.598, 7.059, 23.315], [4.097, 1.811, 23.321], [9.331, 9.579, 19.31], [2.345, 4.57, 21.556], [5.291, 7.417, 18.424], [2.828, -0.051, 17.78], [9.346, 4.565, 21.552], [5.846, 3.1, 22.948], [9.346, 8.35, 22.946], [5.86, 9.883, 17.747], [0.596, 7.059, 23.318], [4.097, 0.438, 21.849], [2.34, 7.096, 21.361], [4.237, 4.903, 19.735], [0.596, 1.81, 23.32], [5.911, 6.293, 13.531], [8.743, 9.08, 15.733], [1.045, 3.343, 16.636], [2.347, 1.848, 21.366], [3.64, 4.805, 14.319], [5.66, 5.391, 15.224], [2.346, 3.102, 22.949], [0.133, 2.818, 18.265], [0.258, 4.423, 15.142], [0.576, 6.552, 17.999], [5.847, 4.568, 21.556], [5.846, 7.093, 21.362], [5.916, 3.773, 19.386], [4.707, 8.783, 14.427], [0.388, 5.47, 19.713], [5.731, 4.857, 17.579], [7.597, 0.435, 21.847], [0.595, 5.687, 21.845], [7.722, 2.816, 18.768], [8.882, 10.195, 17.44], [7.596, 1.809, 23.316], [0.597, 0.438, 21.848], [8.539, 7.77, 14.051], [7.598, 5.684, 21.845], [9.349, 7.093, 21.363], [5.846, 8.35, 22.944], [2.347, 9.822, 21.557], [7.741, 2.842, 13.831], [8.86, 1.549, 12.459], [1.306, 7.274, 14.25], [7.118, 1.207, 17.392], [7.496, 6.407, 17.735], [6.666, 7.43, 15.931], [4.77, 0.299, 13.615], [4.286, 8.739, 16.572], [7.539, 5.149, 19.716], [6.369, 9.408, 12.218], [3.855, 1.379, 17.368], [9.502, 5.93, 14.554], [3.838, 3.069, 14.895], [3.025, 1.84, 13.799], [-0.059, 9.508, 14.939], [7.148, 9.9, 14.876], [1.902, 8.269, 16.484], [5.598, 0.665, 10.361], [0.935, 1.73, 15.407], [8.105, 1.964, 15.647], [4.707, 0.75, 15.792], [7.872, 8.057, 19.094], [3.082, 2.898, 16.594]]}, "run_times": ["melt and quench of 2 cells with the learned potential PET-MAD, 64 runs (167 atoms): 2,063 to 5,001 s each on 4 vCPUs (AMD EPYC, Intel Xeon).", "r²SCAN relaxation, 128 runs (167 atoms): 434 to 13,799 s each on 16 vCPUs (AMD EPYC, Intel Xeon).", "HSE06 single point, 4 runs (167 atoms): 563 to 1,136 s each on 16 vCPUs (AMD EPYC, Intel Xeon)."]}